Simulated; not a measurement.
{"series": "one dangling bond's passivants (at H164, a dangling bond on Si, backed by three C) in a stack of SiO₂ on 4H-SiC(11-20), by the passivant", "what_changes": "the passivant", "about": "These values are gathered from the members' own records, and the series may have further members that aren't given here. A pair of members is compared in the methods that have both. The methods disagree on it if two put it in opposite orders, each by more than any stated margin, and it's otherwise too close to tell if one is within that margin. Signs are counted likewise. A percentage is null where the mean size is within the margin. Agreement between methods doesn't show that they're right.", "quantities": [{"quantity": "the binding energy against the free atoms or radicals, in eV, with the Fermi level at mid-gap in 4H-SiC", "methods_and_checks": ["Plane-wave PAW DFT, with waves that fade out about a cutoff of 510 eV and end at 561, the one k-point (¼, ¼, ¼) and 0.01 eV of Gaussian smearing. The meta-GGA r²SCAN and the screened hybrid HSE06 each relaxed all the atoms, at a fixed lattice. The learned potential PET-MAD proposed the forms. Each defect is in its lowest held charge, and a group such as OH is whole unless a note says otherwise. A layer's band edges are calculated apart, in the same functional on a k-mesh, and lined up by the potential at its inner atoms. They are the bulk material's, and lack a thin layer's confinement, though a monolayer's are those of the lone sheet. A crystal's have r²SCAN's shift from spin–orbit coupling, which nothing else has, and a glass's lie in the tails of its bands. Against 10 measured activation energies of H₂'s reaction with dangling bonds and of the H's loss, with zero-point terms, HSE06 was 0.35 eV off on average (16% of their size). That missed our marks, but beat predicting no change between like cases. The others' mean misses were: HISS 0.36 eV (17%), r²SCAN 0.39 eV (18%). At the Si and Ge of a channel, its barriers counted from H₂ in the gas were on average 0.33 eV too low (21%), and its energies to free an H atom 0.48 eV too high (18%). Some of the measured barriers count from H₂ dissolved in the oxide, which could move that first error by 0.1 eV (6%) either way. Those are all in Si, SiGe, SiC or SiO₂, and no other material's, passivant's or step's energy was checked. r²SCAN's anharmonic X–H stretches were on average 2.6% from 12 measured ones, some of them on free surfaces. That failed our check, as it did no better between like cases than predicting no change. Against 10 measured levels of dangling bonds at Si and SiC under SiO₂, HSE06 was 0.58 eV off on average (28% of the gap). That failed our check, as it did no better between like cases than predicting no change. On Si its +1/0 levels were on average 0.31 eV too low (28%), and its 0/−1 levels 0.13 eV too high (12%). On SiC those of a C adatom over a second-layer C, which may not be the measured centre, were 2.01 eV too high (62%). On the hollow site, which was tried afterwards, its +1/0 level was 0.43 eV too low (13%), and its 0/−1 level 0.92 eV too high (28%). Against 46 measured levels of main-group defects in bulk crystals, placed in the middle of such stacks' channels, HSE06 gave a value for 43, and was 0.13 eV off on average (7% of the gap). That missed our marks, but beat predicting no change between like cases. Against 24 measured levels of transition metals placed likewise, HSE06 was 0.18 eV off on average (13% of the gap). That passed our check. Against 9 measured levels in insulators, which are less surely assigned, HSE06 gave a value for 7, and was 0.54 eV off on average (8% of the insulator's calculated gap), mostly too low. That missed our marks, but beat predicting no change between like cases. Against 36 measured valence offsets at insulators, HSE06 was 0.73 eV off on average (36% of their size), mostly too low. That missed our marks, but beat predicting no change between like cases. HSE06's isotropic hyperfine couplings were a median of 22% from 9 measured ones. That missed our marks, but beat predicting no change between like cases."], "members": [{"member": "F", "note": "At mid-gap HSE06 has the charge +1 when bare, and 0 with the passivant. The stack was built round an H atom at this site, so a larger passivant may have less room than one that was there as the insulator grew.", "HSE06": 5.73, "HISS": 5.88, "r²SCAN": 6.08}, {"member": "H", "note": "At mid-gap HSE06 has the charge +1 when bare, and 0 with the passivant.", "HSE06": 3.53, "HISS": 3.61, "r²SCAN": 3.69}], "agreement": {"margin": 0.05, "all methods": {"on_each_member's_sign": {"agree": 2, "disagree": 0}, "on_each_pair's_order": {"agree": 1, "disagree": 0}}, "HISS against HSE06": {"on_each_member's_sign": {"agree": 2, "disagree": 0}, "on_each_pair's_order": {"agree": 1, "disagree": 0}, "mean_difference": 0.115, "mean_absolute_difference_as_percent_of_the_mean_size": 2.5, "mean_absolute_difference_in_changes_between_members_as_percent_of_their_mean_size": 3.2}, "r²SCAN against HSE06": {"on_each_member's_sign": {"agree": 2, "disagree": 0}, "on_each_pair's_order": {"agree": 1, "disagree": 0}, "mean_difference": 0.255, "mean_absolute_difference_as_percent_of_the_mean_size": 5.5, "mean_absolute_difference_in_changes_between_members_as_percent_of_their_mean_size": 8.6}}}, {"quantity": "the energy that passivation takes up, in eV, with atoms exchanged with their elements and the Fermi level at mid-gap in 4H-SiC", "methods_and_checks": ["Plane-wave PAW DFT, with waves that fade out about a cutoff of 510 eV and end at 561, the one k-point (¼, ¼, ¼) and 0.01 eV of Gaussian smearing. The meta-GGA r²SCAN and the screened hybrid HSE06 each relaxed all the atoms, at a fixed lattice. The learned potential PET-MAD proposed the forms. Each defect is in its lowest held charge, and a group such as OH is whole unless a note says otherwise. A layer's band edges are calculated apart, in the same functional on a k-mesh, and lined up by the potential at its inner atoms. They are the bulk material's, and lack a thin layer's confinement, though a monolayer's are those of the lone sheet. A crystal's have r²SCAN's shift from spin–orbit coupling, which nothing else has, and a glass's lie in the tails of its bands. Against 10 measured activation energies of H₂'s reaction with dangling bonds and of the H's loss, with zero-point terms, HSE06 was 0.35 eV off on average (16% of their size). That missed our marks, but beat predicting no change between like cases. The others' mean misses were: HISS 0.36 eV (17%), r²SCAN 0.39 eV (18%). At the Si and Ge of a channel, its barriers counted from H₂ in the gas were on average 0.33 eV too low (21%), and its energies to free an H atom 0.48 eV too high (18%). Some of the measured barriers count from H₂ dissolved in the oxide, which could move that first error by 0.1 eV (6%) either way. Those are all in Si, SiGe, SiC or SiO₂, and no other material's, passivant's or step's energy was checked. r²SCAN's anharmonic X–H stretches were on average 2.6% from 12 measured ones, some of them on free surfaces. That failed our check, as it did no better between like cases than predicting no change. Against 10 measured levels of dangling bonds at Si and SiC under SiO₂, HSE06 was 0.58 eV off on average (28% of the gap). That failed our check, as it did no better between like cases than predicting no change. On Si its +1/0 levels were on average 0.31 eV too low (28%), and its 0/−1 levels 0.13 eV too high (12%). On SiC those of a C adatom over a second-layer C, which may not be the measured centre, were 2.01 eV too high (62%). On the hollow site, which was tried afterwards, its +1/0 level was 0.43 eV too low (13%), and its 0/−1 level 0.92 eV too high (28%). Against 46 measured levels of main-group defects in bulk crystals, placed in the middle of such stacks' channels, HSE06 gave a value for 43, and was 0.13 eV off on average (7% of the gap). That missed our marks, but beat predicting no change between like cases. Against 24 measured levels of transition metals placed likewise, HSE06 was 0.18 eV off on average (13% of the gap). That passed our check. Against 9 measured levels in insulators, which are less surely assigned, HSE06 gave a value for 7, and was 0.54 eV off on average (8% of the insulator's calculated gap), mostly too low. That missed our marks, but beat predicting no change between like cases. Against 36 measured valence offsets at insulators, HSE06 was 0.73 eV off on average (36% of their size), mostly too low. That missed our marks, but beat predicting no change between like cases. HSE06's isotropic hyperfine couplings were a median of 22% from 9 measured ones. That missed our marks, but beat predicting no change between like cases."], "members": [{"member": "F", "note": "At mid-gap HSE06 has the charge +1 when bare, and 0 with the passivant. The stack was built round an H atom at this site, so a larger passivant may have less room than one that was there as the insulator grew.", "HSE06": -4.95, "HISS": -5.23, "r²SCAN": -5.23}, {"member": "H", "note": "At mid-gap HSE06 has the charge +1 when bare, and 0 with the passivant.", "HSE06": -1.27, "HISS": -1.35, "r²SCAN": -1.36}, {"member": "N in place of the Si", "note": "At mid-gap HSE06 has the charge +1 when bare, and 0 with the passivant. With the passivant: In HSE06's charge −2 every held start rebonded, so that the defect left the site at which it was made, or spread into the glass. A level to a charge that stayed includes that rearrangement, which needn't be undone when the carrier returns.", "HSE06": 2.36, "HISS": 2.57, "r²SCAN": 2.32}], "agreement": {"margin": 0.05, "all methods": {"on_each_member's_sign": {"agree": 3, "disagree": 0}, "on_each_pair's_order": {"agree": 3, "disagree": 0}}, "HISS against HSE06": {"on_each_member's_sign": {"agree": 3, "disagree": 0}, "on_each_pair's_order": {"agree": 3, "disagree": 0}, "mean_difference": -0.05, "mean_absolute_difference_as_percent_of_the_mean_size": 6.6, "mean_absolute_difference_in_changes_between_members_as_percent_of_their_mean_size": 6.7}, "r²SCAN against HSE06": {"on_each_member's_sign": {"agree": 3, "disagree": 0}, "on_each_pair's_order": {"agree": 3, "disagree": 0}, "mean_difference": -0.137, "mean_absolute_difference_as_percent_of_the_mean_size": 4.8, "mean_absolute_difference_in_changes_between_members_as_percent_of_their_mean_size": 3.3}}}]}